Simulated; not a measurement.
{"formula": "Y2Ti4In3C3", "space_group": "C2/c", "property": "relaxed structure and formation energy", "method": {"name": "r²SCAN", "program": "dft", "known_error": "On alloys and other crystals with few anions or none in our tests, it missed measured formation enthalpies by 0.05 eV per atom and volumes by 1.5% on average. Its competing phases and elements may have used any of our builds. Put on one zero, their energies agreed within 0.13 meV per atom in nine of ten, but about one magnetic run in fifty ended in another state."}, "notes": ["A learned potential took the relaxation's first steps, and DFT finished it. No distortion of lower symmetry was looked for, except any that an order of spins or orbitals brings, so the crystal may be unstable against one.", "The hull is built from a list of measured and predicted phases of these elements, in the same method. Most of those were relaxed by a learned potential and then loosely by DFT, which in a few left the potential's cell as it was.", "In our tests the cohesive energies of 22 transition metals missed by 0.4 eV per atom on average, and a compound carries its elements' errors in proportion.", "The states at the Fermi level are averaged over about 0.1 eV.", "A label such as Ti1 counts that element's sites, in the structure's order.", "Our list of phases has no other structure of this formula, so none was compared."], "structure": {"cell": {"a": 9.876, "b": 5.712, "c": 14.734, "beta": 103.09}, "sites": [["Y", "8f", 0.0437, 0.0803, 0.892], ["Ti", "8f", 0.1074, 0.4061, 0.0721], ["Ti", "8f", 0.2308, 0.4217, 0.4279], ["In", "4e", 0, 0.4448, 0.25], ["In", "8f", 0.2362, 0.152, 0.251], ["C", "4c", 0.25, 0.25, 0], ["C", "8f", 0.0888, 0.2661, 0.5001]], "relaxed_in": "r²SCAN", "before_relaxation": {"source": "a calculated one from the Open Quantum Materials Database", "space_group": "C2/c", "cell": {"a": 9.915, "b": 5.733, "c": 14.746, "beta": 103.12}, "sites": [["Y", "8f", 0.0439, 0.08, 0.8922], ["Ti", "8f", 0.1073, 0.4066, 0.072], ["Ti", "8f", 0.2307, 0.4215, 0.428], ["In", "4e", 0, 0.4467, 0.25], ["In", "8f", 0.2355, 0.1516, 0.251], ["C", "4c", 0.25, 0.25, 0], ["C", "8f", 0.0883, 0.2648, 0.5001]]}}, "values": {"formation_energy_eV_per_atom": -0.736, "energy_above_hull_meV_per_atom": 85, "cohesive_energy_eV_per_atom": 5.49, "band_gap_eV": 0.0, "states_at_fermi_level_per_eV_per_atom": 0.37, "unenhanced_sommerfeld_coefficient_mJ_per_K2_per_mol_of_atoms": 0.88, "density_g_per_cm3": 6.15, "volume_Å3_per_atom": 16.87, "magnetic_order": "none", "dimensions_of_bonding": 3, "is_polar": false, "nearest_neighbours_Å": {"Ti–C": 2.14, "Y–C": 2.48, "In–In": 2.86}, "neighbours": {"Y": "3 C (1 at 2.48, 1 at 2.51 and 1 at 2.52 Å), 8 Ti at 3.18 to 3.39 Å, 6 In at 3.35 to 3.68 Å and 1 Y at 3.60 Å", "Ti1 and Ti2": "3 C at 2.14 Å, 5 Ti at 2.85 to 3.35 Å, 3 In at 3.03 to 3.06 Å and 4 Y at 3.18 to 3.39 Å", "In1 and In2": "4 In at 2.86 to 2.87 Å, 4 Ti at 3.03 to 3.06 Å and 4 Y at 3.35 to 3.68 Å", "C1 and C2": "4 Ti at 2.14 Å and 2 Y at 2.48 to 2.52 Å [CTi₄Y₂ octahedron, angles 83 to 103°]"}, "lowest_mixture_of_other_formulas": [{"formula": "Ti3InC2", "space_group": "P6_3/mmc", "share_of_atoms": 0.333, "formation_energy_eV_per_atom": -0.887, "structure_is_by_analogy": true}, {"formula": "Ti6C5", "space_group": "C2/m", "share_of_atoms": 0.306, "formation_energy_eV_per_atom": -0.984, "structure_is_from": "Alexandria"}, {"formula": "YIn", "space_group": "Cmcm", "share_of_atoms": 0.25, "formation_energy_eV_per_atom": -0.621, "structure_is_by_analogy": true}, {"formula": "Y3In5", "space_group": "Pnma", "share_of_atoms": 0.111, "formation_energy_eV_per_atom": -0.621, "structure_is_from": "the Materials Project"}], "energy_above_that_mixture_meV_per_atom": 85}, "notes_on_the_results": {"notes": ["Through its 3 C, Y shares edges with 1 Y and 2 Ti, and corners with 1 Y (Y–C–Y 180°) and 8 Ti. Through its 3 C, each Ti shares edges with 1 Y and 2 Ti, and corners with 4 Y and 5 Ti (Ti–C–Ti 96 to 180°). That count leaves out In.", "The formation energy is relative to hcp Y (ferromagnetic in r²SCAN, unlike the real metal; the moments lower that metal by about 40 meV per Y atom), ω-Ti (lower in r²SCAN than its usual form), tetragonal In and graphite.", "The YIn in the mixture lies 17 meV per atom below a measured form, which is in space group Pm-3m (COD 1539397).", "No lower state came from starting with parallel or opposed spins."]}, "run_times": {"relaxation_and_ground_state": ["The learned potential PET-MAD, first guess at the structure, which DFT may not use (24 atoms): 15 s on 4 vCPUs (Intel Xeon).", "r²SCAN single point (24 atoms, 24 k-points, spin-polarised): 34 s on 4 vCPUs (Intel Xeon).", "r²SCAN single point, 11 runs: from 8 s (24 atoms, 72 k-points, spin-polarised, light settings) to 55 s (24 atoms, 243 k-points) on 16 vCPUs, summing to 4.8 min.", "r²SCAN relaxation (24 atoms, 96 k-points, 5 steps): 32 s on 16 vCPUs (Intel Xeon).", "r²SCAN single point with band energies (24 atoms, 120 k-points, bands at 164 k-points): 43 s on 16 vCPUs (Intel Xeon).", "Together these used 1.7 vCPU-hours."]}}